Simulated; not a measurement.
{"formula": "Ca2Au7Zn2", "space_group": "C2/m", "property": "relaxed structure and formation energy", "method": {"name": "r²SCAN", "program": "dft", "known_error": "On alloys and other crystals with few anions or none in our tests, it missed measured formation enthalpies by 0.05 eV per atom and volumes by 1.5% on average. Its competing phases and elements may have used any of our builds. Put on one zero, their energies agreed within 0.13 meV per atom in nine of ten, but about one magnetic run in fifty ended in another state."}, "notes": ["A learned potential took the relaxation's first steps, and DFT finished it. No distortion of lower symmetry was looked for, except any that an order of spins or orbitals brings, so the crystal may be unstable against one.", "The values with spin–orbit coupling rest on a further run, with no atom moved. All the others leave it out.", "The hull is built from a list of measured and predicted phases of these elements, in the same method. Most of those were relaxed by a learned potential and then loosely by DFT, which in a few left the potential's cell as it was.", "In our tests the cohesive energies of 22 transition metals missed by 0.4 eV per atom on average, and a compound carries its elements' errors in proportion.", "The states at the Fermi level are averaged over about 0.1 eV.", "A label such as Au1 counts that element's sites, in the structure's order.", "The formation energy is relative to fcc Ca, fcc Au and hcp Zn.", "Our list of phases has no other structure of this formula, so none was compared."], "structure": {"cell": {"a": 10.262, "b": 9.1, "c": 5.391, "beta": 116.41}, "sites": [["Ca", "4g", 0, 0.2465, 0], ["Au", "2c", 0, 0, 0.5], ["Au", "4i", 0.2736, 0, 0.0148], ["Au", "8j", 0.163, 0.2544, 0.6453], ["Zn", "4i", 0.2687, 0, 0.5119]], "relaxed_in": "r²SCAN", "before_relaxation": {"source": "a calculated one from the Alexandria database", "space_group": "C2/m", "cell": {"a": 10.369, "b": 9.205, "c": 5.477, "beta": 116.75}, "sites": [["Ca", "4g", 0, 0.2428, 0], ["Au", "2c", 0, 0, 0.5], ["Au", "4i", 0.2703, 0, 0.0133], ["Au", "8j", 0.1626, 0.2547, 0.6452], ["Zn", "4i", 0.2697, 0, 0.5132]]}}, "values": {"formation_energy_eV_per_atom": -0.486, "energy_above_hull_meV_per_atom": 61, "cohesive_energy_eV_per_atom": 3.31, "band_gap_eV": 0.0, "states_at_fermi_level_per_eV_per_atom": 0.34, "unenhanced_sommerfeld_coefficient_mJ_per_K2_per_mol_of_atoms": 0.8, "density_g_per_cm3": 11.71, "volume_Å3_per_atom": 20.5, "magnetic_order": "none", "formation_energy_with_spin_orbit_eV_per_atom": -0.493, "band_gap_with_spin_orbit_eV": 0.0, "states_at_fermi_level_with_spin_orbit_per_eV_per_atom": 0.35, "dimensions_of_bonding": 3, "is_polar": false, "nearest_neighbours_Å": {"Au–Zn": 2.59, "Ca–Au": 3.05}, "neighbours": {"Ca": "12 Au at 3.05 to 3.57 Å and 4 Zn (2 at 3.51 and 2 at 3.67 Å)", "Au1": "2 Zn at 2.73 Å, 6 Au (4 at 2.76 and 2 at 2.94 Å) and 4 Ca at 3.51 Å [distorted icosahedron]", "Au2": "2 Zn at 2.69 and 2.70 Å, 5 Au (2 at 2.78, 2 at 2.93 and 1 at 2.94 Å) and 4 Ca (2 at 3.30 and 2 at 3.57 Å)", "Au3": "2 Zn at 2.59 and 2.78 Å, 5 Au at 2.76 to 3.00 Å and 3 Ca (1 at 3.05 and 2 at 3.12 Å)", "Zn": "7 Au at 2.59 to 2.78 Å and 4 Ca (2 at 3.51 and 2 at 3.67 Å)"}, "lowest_mixture_of_other_formulas": [{"formula": "Ca2Au9Zn3", "space_group": "C2/c", "share_of_atoms": 0.707, "formation_energy_eV_per_atom": -0.488, "structure_is_from": "Alexandria"}, {"formula": "CaAu2", "space_group": "Imma", "share_of_atoms": 0.182, "formation_energy_eV_per_atom": -0.763, "structure_is_from": "the Materials Project"}, {"formula": "Ca2Au6Zn3", "space_group": "R-3c", "share_of_atoms": 0.111, "formation_energy_eV_per_atom": -0.567, "structure_is_by_analogy": true}], "energy_above_that_mixture_meV_per_atom": 61}, "notes_on_the_results": {"notes": ["No lower state came from starting with parallel spins."]}, "run_times": {"relaxation_and_ground_state": ["The learned potential PET-MAD, first guess at the structure, which DFT may not use (11 atoms): 16 s on 4 vCPUs (AMD EPYC).", "r²SCAN single point, 2 runs (11 atoms): 20 s (45 k-points, spin-polarised) and 22 s (168 k-points, light settings) on 4 vCPUs (Intel Xeon).", "r²SCAN single point, 3 runs (11 atoms): from 8 s to 13 s (both of those: 168 k-points, spin-polarised, light settings) on 16 vCPUs, summing to 31 s.", "r²SCAN relaxation, 2 runs (11 atoms): 12 s (160 k-points, 5 steps) and 19 s (441 k-points, 6 steps) on 16 vCPUs (AMD EPYC).", "r²SCAN single point with band energies (11 atoms, 245 k-points, bands at 303 k-points): 18 s on 16 vCPUs (AMD EPYC).", "r²SCAN single point with density of states (11 atoms, 90 k-points, 720-point k-mesh for the density of states): 22 s on 16 vCPUs (Intel Xeon).", "r²SCAN+SOC single point with density of states (11 atoms, 90 k-points, 720-point k-mesh for the density of states): 2.2 min on 16 vCPUs (Intel Xeon).", "Together these used 66 vCPU-minutes."]}}